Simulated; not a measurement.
{"formula": "ZrF4", "space_group": "I4_1/amd", "property": "band gap", "method": {"name": "HSE06, without phonons or spin–orbit coupling, but for the values that name the coupling", "program": "dft"}, "notes": ["Coordinates of k are in the reciprocal axes of the conventional cell."], "structure": {"origin_choice": 2, "cell": {"a": 6.532, "c": 5.676}, "sites": [["Zr", "4a", 0, 0.75, 0.125], ["F", "16h", 0, 0.0603, 0.1921]], "relaxed_in": "r²SCAN", "starting_structure": "a calculated one from the Alexandria database"}, "values": {"band_gap_eV": 8.06, "gap_type": "direct", "valence_top_at": "Γ", "conduction_bottom_at": "Γ", "least_direct_gap_eV": 8.06, "band_gap_with_spin_orbit_eV": 8.06}, "ground_state": {"method": "r²SCAN", "program": "dft", "energy_above_hull_meV_per_atom": 49, "band_gap_eV": 6.51, "magnetic_order": "none"}, "notes_on_the_results": {"notes": ["The conduction bands are as low at a point near k = (0.12, 0.04, 0), to within 0.01 eV.", "Spin–orbit coupling doesn't change the gap in r²SCAN on this structure, and so is taken not to change HSE06's.", "The remaining notes are on the crystal's structure and ground state.", "The crystal lies 49 meV per atom above another structure of this formula, a measured one (COD 2019609) in space group P2_1/c."], "on_the_method": {"known_error": "In our tests on 19 halides to which it gave over 6 eV, HSE06 was 2 eV narrower than the measured gap on average."}}, "run_times": {"this_property": ["HSE06 single point with band energies (10 atoms, 45 k-points, bands at 5 k-points): 11 s on 16 vCPUs (Intel Xeon).", "r²SCAN+SOC single point with band energies (10 atoms, 72 k-points, with a search for the band edges over many further k-points): 11 s on 16 vCPUs (Intel Xeon).", "Together these used 5.9 vCPU-minutes.", "Of these, the runs added for a study of the band edges with spin–orbit coupling (methods run: r²SCAN+SOC) used 2.9 vCPU-minutes.", "A calculation may also rest on runs that weren't added for it."]}}